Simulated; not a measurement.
{"formula": "Sr6NiZn", "space_group": "Amm2", "property": "a calculation that gave no result", "of": {"calculation": "the spins' linear response", "settings": {"transition": "Curie", "functional": "r2SCAN"}}, "method": {"name": "the spins' linear response, for the crystal as relaxed in r²SCAN", "program": "dft"}, "caution": "The crystal's structure or ground state is in some doubt; see the notes after the results.", "structure": {"cell": {"a": 4.259, "b": 11.62, "c": 14.557}, "sites": [["Sr", "2a", 0, 0, 0], ["Sr", "2b", 0.5, 0, 0.2443], ["Sr", "4d", 0, 0.1835, 0.7498], ["Sr", "4e", 0.5, 0.1718, 0.5023], ["Ni", "2a", 0, 0, 0.6017], ["Zn", "2b", 0.5, 0, 0.6724]], "relaxed_in": "r²SCAN", "starting_structure": "a calculated one from the Alexandria database"}, "ground_state": {"method": "r²SCAN", "program": "dft", "energy_above_hull_meV_per_atom": 68, "magnetic_order": "ferromagnetic", "kind_of_order_is_decided_in_this_method": false}, "notes_on_the_results": {"notes": ["The calculation in r²SCAN gave no ordering temperature. The response couldn't be completed, as happens where a moment dies on the finer mesh or the state is unstable, so there are no values.", "The remaining notes are on the crystal's structure and ground state.", "The magnetic order is undecided, since no order with opposed spins was tried. DFT often gives a metal weak moments that the real one lacks, so this one's may not be real."]}, "run_times": {"this_calculation": ["r²SCAN single point (8 atoms, 48 k-points, spin-polarised, light settings): 27 s on 4 vCPUs (AMD EPYC).", "r²SCAN single point with exchange couplings, stopped by an error (8 atoms, 324 k-points, spin-polarised): 5.6 min on 16 vCPUs (AMD EPYC).", "Together these used 92 vCPU-minutes."]}}